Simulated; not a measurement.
{"formula": "CuMnBr5", "space_group": "C2/c", "property": "magnetic ground state among collinear orders", "method": {"name": "r²SCAN+U+rVV10 (U = 3 eV on Cu and 1.7 eV on Mn)", "program": "dft", "known_error": "On oxides and halides with a U in our tests, it told rightly whether a magnet has a net moment or is an antiferromagnet in 158 of 184, missed measured ordered moments by 0.3 μB on average, and gave an order to 10 of 11 that really have none. Its competing phases and elements may have used any of our builds. Put on one zero, their energies agreed within 0.13 meV per atom in nine of ten, but about one magnetic run in fifty ended in another state."}, "notes": ["The moments are spins alone, and a site's is that within a sphere whose radius is about 0.4 of its atom's shortest bond.", "A label such as Br1 counts that element's sites, in the structure's order.", "The polarisation is averaged over about 0.1 eV."], "caution": "Some of these results are doubtful; see the notes after them.", "values": {"magnetic_order": "ferrimagnetic", "kind_of_order_is_decided_in_this_method": true, "net_moment_μB_per_formula_unit": 3.0, "magnetisation_T": 0.19, "site_moments_μB": {"Cu": -0.47, "Mn": 4.08, "Br1": -0.08, "Br2": -0.12, "Br3": -0.15}, "spin_polarisation_at_fermi_level_percent": 100, "whole_band_gap_of_the_insulating_spin_eV": 3.39, "list_of_orders": [{"order": "the ground state's order (spins opposed in all of the Cu–Mn pairs at 3.39 Å, none of the Mn–Mn pairs at 4.80 Å and all of the Cu–Mn pairs at 6.30 Å)", "energy_meV_per_magnetic_atom": -11.6}, {"order": "spins opposed in half of the Cu–Mn pairs at 3.39 Å, none of the Mn–Mn pairs at 4.80 Å and half of the Cu–Mn pairs at 6.30 Å", "energy_meV_per_magnetic_atom": -7.1}, {"order": "parallel spins", "energy_meV_per_magnetic_atom": 0}]}, "structure": {"cell": {"a": 6.988, "b": 12.179, "c": 9.424, "beta": 110.04}, "sites": [["Cu", "4e", 0, 0.2281, 0.25], ["Mn", "4c", 0.25, 0.25, 0], ["Br", "4e", 0, 0.8389, 0.25], ["Br", "8f", 0.0376, 0.3587, 0.4461], ["Br", "8f", 0.1716, 0.0958, 0.1443]], "relaxed_in": "r²SCAN+U+rVV10 (U = 3 eV on Cu and 1.7 eV on Mn)", "starting_structure": "a calculated one from the Alexandria database"}, "ground_state": {"method": "r²SCAN+U+rVV10", "program": "dft", "energy_above_hull_meV_per_atom": 90}, "notes_on_the_results": {"notes": ["By their coarse meshes of k-points, the list's energies can be several meV off.", "Spins are opposed in all of the Cu–Mn pairs at 3.39 Å and in none of the Mn–Mn pairs at 4.81 Å.", "This is the lowest state found from 17 collinear starts. The list's distances and energies, per Cu or Mn atom, are from rougher runs with fewer k-points, on the structure relaxed from parallel spins. With the two compared states relaxed and with the full k-points, this state lies 11.7 meV per Cu or Mn atom below parallel spins. The list leaves out further states, from +0.9 up.", "The electrons with a U may settle in several states, and this is the lowest that a search found in this cell.", "It is a half-metal, with its gap in the minority spin.", "The crystal comes out as a metal with its U, which suits insulators: a U favours moments, and an order of charges or orbitals that would open a gap can be missed."]}}